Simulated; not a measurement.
{"formula": "CuInO3", "space_group": "R3m", "property": "optical response and colour of a metal", "method": {"name": "r²SCAN", "program": "dft", "known_error": "In our tests on 21 metals, its reflectance near 633 nm missed the measured one by 4 percentage points in the median, but by 19 to 28 in copper, TiN and AuAl₂, and in an earlier test by 38 in VN."}, "notes": ["The spectrum is that of independent particles, without local fields or spin–orbit coupling. The free electrons' damping isn't calculated, but taken as 0.1 eV. The transitions between bands are smeared by 0.1 eV, and their lifetimes, which would smooth peaks and dips, are left out.", "A reflectance is a flat surface's at normal incidence, and the colour is that of its mirror reflection in daylight. They and ε are means over polarisations. The film is free-standing and has that mean ε, and the sunlight is AM1.5G. The sphere is far smaller than the wavelength, and a value for a range is a mean over photon energy. The dip is the lowest clear local minimum from 390 to 750 nm, and its place is only rough.", "r²SCAN puts the filled d bands of Cu too high, so any transitions from them begin too low, in a true metal by some tenths of an eV. Correlation, which makes the electrons of a narrow d band heavier, is left out, so the real plasma energies are probably lower.", "The lowest plasmon is taken as the first energy at which ε₁ rises through zero with an ε₂ under 2, or under 5 if that zero is sharp."], "caution": "The crystal's structure or ground state is in some doubt; see the notes after the results.", "structure": {"cell": {"a": 3.403, "c": 16.849}, "sites": [["Cu", "3a", 0, 0, 0], ["In", "3a", 0, 0, 0.4954], ["O", "3a", 0, 0, 0.1089], ["O", "3a", 0, 0, 0.3392], ["O", "3a", 0, 0, 0.8906]], "relaxed_in": "r²SCAN", "starting_structure": "a calculated one from the Alexandria database"}, "values": {"unscreened_plasma_energy_of_free_electrons_eV": 1.62, "polarisation_of_plasmon_and_onset": "none, as they are those of the mean ε", "lowest_plasmon_eV": null, "interband_onset_eV": null, "reflectance_percent": {"450 nm": 29, "550 nm": 28, "633 nm": 25, "650 nm": 26}, "permittivity_at_633_nm": {"ε1": 2.7, "ε2": 4.4}, "dip_in_reflectance": {"wavelength_nm": 620, "reflectance_percent": 25}, "interband_ε2": {"0.5 eV": 5.7, "0.75 eV": 3.8, "1 eV": 3.0, "1.25 eV": 9.6, "1.5 eV": 10, "2 eV": 4.2, "3 eV": 6.7, "5 eV": 2.8}, "colour_CIELAB": {"L*": 59, "a*": -2, "b*": -3, "C*": 4}, "sunlight_absorbed_by_an_opaque_piece_percent": 69, "daylight_through_a_10_nm_film_percent": 63, "width_of_hyperbolic_range_eV": 0.0, "absorption_of_a_small_sphere_in_water_um2_per_um3": {"400 to 700 nm": 22, "700 to 1350 nm": 6.9}, "mean_interband_ε2_from_800_to_2500_nm": 6.3}, "ground_state": {"method": "r²SCAN", "program": "dft", "energy_above_hull_meV_per_atom": 85, "magnetic_order": "none"}, "notes_on_the_results": {"notes": ["The free electrons' plasma energy is 1.62 eV (1.6 across c and 1.7 along c). The mean ε₁ first rises through zero at 0.52 eV, but with an ε₂ of 7.2 that is too damped to count as a plasmon. The mean ε has no plasmon up to 23 eV. By axis, the lowest plasmons are: none under 8 eV (a zero at 0.50 eV is too damped) across c and 0.55 eV along c.", "Up to 8 eV, the mean ε₂ of the transitions between bands has local peaks of 12 at 1.4 eV, 8.3 at 2.9 eV and 2.9 at 5.4 eV. It is already over 1 at 0.3 eV, the lowest energy that is looked at, so no onset is given.", "At 633 nm, by axis, ε is 1.3 + 5.5i across c and 5.5 + 2.1i along c. Depending on the polarisation, it reflects 28% across c and 18% along c, a contrast of 10 points.", "Between 0.5 and 5 eV, a small sphere of it in water absorbs with its most prominent peak at 3.24 eV, where its cross-section for each volume is 34 μm² per μm³ and ε is 0.62 + 2.3i for the polarisation that absorbs most. By 5 eV that cross-section has risen further, to 45. The sphere's plasmon needs ε₁ near −3.5 and a small ε₂.", "From 3.73 eV to 5.27 eV, ε₁ is negative for one polarisation and positive for another. But to count as hyperbolic it has to be larger in size than ε₂ in both, and no such range is 0.05 eV wide. Within that stretch it comes nearest at 4.24 eV, where ε is 3.6 + 1.2i across c and −2.3 + 4.8i along c.", "The remaining notes are on the crystal's structure and ground state.", "By the formula's charges, there are holes on its Cu or its anions, which r²SCAN may spread too far. So the real crystal may have moments or a gap, as most other salts with such holes do in our calculations."]}, "run_times": {"this_property": ["r²SCAN single point with independent-particle optics (5 atoms, 1,323 k-points, 20 empty bands): 3.4 min on 4 vCPUs (AMD EPYC)."]}}